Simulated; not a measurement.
{"formula": "CuSCN", "space_group": "Pbca", "property": "relaxed structure and ground state", "method": {"name": "AM05", "program": "VASP 6.6.1", "in_general": "The crystal is relaxed with density functional theory in VASP, a plane-wave PAW code, using AM05, a GGA functional, with spin. DFT starts from a learned potential's guess (PET-MAD or PET-OMat) where that lies near the starting structure, and from the starting structure too where the guess goes far. A few collinear magnetic orders are tried wherever a moment survives, and the relaxation keeps the starting symmetry unless such an order lowers it. All this is at 0 K, for perfectly ordered crystals, without zero-point energy, spin–orbit coupling, a Hubbard U or long-range dispersion forces. VASP gives the energies, forces and stresses, and our own optimiser moves the atoms and the cell, with the stress corrected for the finite cutoff."}, "values": {"volume_Å3_per_atom": 16.04, "density_g_per_cm3": 3.15, "band_gap_eV": 2.34, "least_direct_gap_eV": 2.41, "magnetic_order": "none"}, "structure": {"cell": {"a": 6.582, "b": 10.916, "c": 7.145}, "sites": [["Cu", "8c", 0.145, 0.1871, 0.1525], ["C", "8c", 0.1392, 0.5751, 0.7942], ["N", "8c", 0.1228, 0.0237, 0.2313], ["S", "8c", 0.1674, 0.7157, 0.88]], "relaxed_in": "AM05", "starting_structure": "a calculated one from the Materials Project", "before_relaxation": {"space_group": "Pbca", "cell": {"a": 6.659, "b": 11.005, "c": 7.223}, "sites": [["Cu", "8c", 0.1363, 0.1841, 0.1561], ["C", "8c", 0.1397, 0.5782, 0.7954], ["N", "8c", 0.118, 0.0194, 0.2319], ["S", "8c", 0.1738, 0.7165, 0.8825]]}}, "notes_on_the_results": {"notes": ["Relaxed CuSCN: space group Pbca, 32 atoms in the primitive cell, 16.04 Å³ per atom, 3.15 g/cm³", "Neighbours: Cu has 1 N at 1.88 Å and 3 S (1 at 2.30 and 2 at 2.33 Å) [CuNS₃ tetrahedron, angles 104 to 115°]. C has 1 N at 1.17 Å and 1 S at 1.66 Å (N–C–S 179°). N has 1 C at 1.17 Å and 1 Cu at 1.88 Å (C–N–Cu 169°). S has 1 C at 1.66 Å and 3 Cu (1 at 2.30 and 2 at 2.33 Å). The shortest Cu–Cu distance is 3.57 Å.", "Elemental C couldn't be calculated in AM05, so there is no formation energy.", "Elemental S couldn't be calculated in AM05, so there is no formation energy.", "Magnetism: no moments survive from a start with parallel spins.", "Band gap (AM05): 2.34 eV, indirect, from Γ to a point near k = (0, 0.5, 0.41). The least direct gap is 2.41 eV, at Γ. Here k is in the reciprocal axes of the conventional cell."]}, "run_times": {"this_calculation": ["The learned potential PET-MAD, first guess at the structure, which DFT may not use (32 atoms): 11 s on 4 vCPUs (Intel Xeon).", "VASP, AM05 single point, 2 runs (32 atoms): 93 s (36 k-points) and 94 s (12 k-points, spin-polarised, light settings) on 32 vCPUs (AMD EPYC).", "The learned potential PET-OMat, finite-difference Hessian to precondition DFT's relaxation (32 atoms): 9 s on 4 vCPUs (Intel Xeon).", "VASP, AM05 relaxation (32 atoms, 12 k-points, 6 steps): 5.9 min on 32 vCPUs (AMD EPYC).", "VASP, AM05 single point with band energies (32 atoms, 24 k-points, bands at 74 k-points): 4.6 min on 32 vCPUs (Intel Xeon).", "Together these used 7.3 vCPU-hours."]}}